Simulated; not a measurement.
{"property": "how strain changes a hop's barrier", "host": "quartz-type GeO2", "formula": "GeO2", "defect": "an interstitial S", "symbol": "S_i", "method": "Plane-wave PAW DFT, in a supercell of 126 sites with one k-point away from Γ, Gaussian smearing of 0.01 eV and no symmetry, at 0 K and without vibrations, dispersion or spin–orbit coupling. The starts are the lowest form and the highest saddle of the lowest path for long-range travel that a search with elastic bands had found in r²SCAN, without strain and with an older build. r²SCAN relaxed the atoms to 0.005 eV/Å without strain, and to 0.01 at each strain of the series. The saddle, to twice those forces, came from a minimum-mode search that tested its curvature and order once but not its ends, and was mostly followed by relaxations across that mode and our own Newton steps along it. HSE06 and PBEsol each moved the atoms again, without strain. Each method has its own lattice and elastic constants, and its cutoff's middle is 570 eV in r²SCAN, 510 eV in HSE06 and 510 eV in PBEsol. Each relaxed cell was searched for lower electronic states. A strained one starts from the unstrained structure and magnetic order, so another form may come lower under strain. Dipoles come from the stress less the perfect supercell's, averaged over the defect's own symmetry.", "known_error": "This kind missed its check against measurements. The main methods missed five measured migration volumes, all small, by 93% of their mean size on average. Only one was in a host with a gap, germanium, where r²SCAN has the right sign but over twice the size. No saddle's anisotropy was checked. A migration volume can depend on the supercell's size, mostly in oxides and Ge. In r²SCAN a larger supercell changed 13 of 77 migration volumes by over 10% and 0.5 Å³, with a median of 19% among those. Ten of them were among the 32 in oxides, and two among the five in Ge.", "definitions": "Strain and stress are positive in tension. The conventional cell's a lies along x and its b in the plane of x and y, and tensors are listed as xx, yy, zz, yz, xz and xy. The elastic dipole is minus the formation energy's slope in the strain, with the atoms' chemical potentials fixed. The relaxation volume is that energy's slope in the pressure, where 1 Å³ is 6.24 meV/GPa. It's the crystal's change of volume at a fixed number of sites. An atom's listed neighbours are only its nearest, and may leave out bonds that are over about a tenth longer. The barrier is the saddle's energy over the lowest form's, which needn't lie beside it, and leaves out the defect's formation. The migration dipole is the saddle's less the mean over the lowest form's orientations, and a positive migration volume means that pressure raises the barrier. Under biaxial strain the crystal is a film on the named plane with a free face, and under uniaxial stress a bar along the named direction with free sides, both by linear elasticity. Slopes are for the printed orientation under each equivalent plane or direction. The series takes at each sign the one that lowers the energy most, as if the defect could turn, and does so for the form and the saddle separately, so it gives the easiest copy of this hop, which needn't be enough for long-range travel. The barrier's slopes hold only while a strain splits the lowest form's orientations by less than kT.", "notes": ["Another form lay within 0.15 eV of the lowest, and could fall below it under strain.", "This charge needn't be the stable one at a given Fermi level.", "Without strain, one such path runs only along one line, or any equivalent one, and the search found none as low that spreads further."], "host_crystal": {"space_group": "P3_121", "a_b_c_Å": {"r²SCAN": [4.987, 4.987, 5.675], "HSE06": [5.066, 5.066, 5.698], "PBEsol": [4.989, 4.989, 5.691]}, "volume_per_atom_Å3": {"r²SCAN": 13.58, "HSE06": 14.07, "PBEsol": 13.63}, "bulk_modulus_GPa": {"r²SCAN": 40, "HSE06": 37, "PBEsol": 36}, "elastic_constants_in_r²SCAN_GPa": {"C11": 62, "C12": 24, "C13": 25, "C33": 111, "C44": 34, "C66": 19}, "band_gap_eV": {"r²SCAN": 4.22, "HSE06": 5.51, "PBEsol": 3.38}, "gap_under_pressure_meV_per_GPa": {"r²SCAN": 41.7, "HSE06": 56.0, "PBEsol": 31.1}}, "lowest_form": {"charge": 0, "net_spin_μB": 0, "structure_in_r²SCAN": {"point_group_within_0.1_Å": "1", "in_words": "One S lies between the sites, with 1 O at 1.66 Å and 1 Ge at 2.16 Å. One O lies between the sites, with 1 S at 1.66 Å and 1 Ge at 1.79 Å. A site of O, which in the perfect crystal has 2 neighbours at a mean 1.75 Å, is empty, with 1 Ge at 1.99 Å and 1 Ge at 2.41 Å from its middle. The host's other largest moves are Ge by 0.72 Å, O by 0.65 Å, O by 0.47 Å and O by 0.45 Å.", "nearest_atoms_Å": ["O -0.85 -0.20 -0.04", "S 0.80 -0.09 0.03", "Ge -1.50 -0.44 -1.69", "Ge 0.88 1.99 0.61", "O -2.38 -1.84 -1.13", "O -2.33 1.03 -2.10", "O 2.58 2.00 1.02"]}, "Bader_charges_and_volumes_in_r²SCAN": "S +0.21 e and 21.0 Å³; O -1.22 e and 13.0 Å³; the perfect host's Ge +2.56 e and 7.6 Å³; the perfect host's O -1.28 e and 16.6 Å³", "elastic_dipole_eV": {"r²SCAN": [6.7, 8.6, 4.6, 1.0, 2.9, 2.3], "HSE06": [6.1, 8.8, 4.4, 1.5, 2.9, 2.4], "PBEsol": [5.2, 6.4, 3.7, 0.8, 2.4, 1.7]}, "relaxation_volume_Å3": {"r²SCAN": 28.6, "HSE06": 29.6, "PBEsol": 24.2}}, "saddle": {"charge": 0, "net_spin_μB": 0, "structure_in_r²SCAN": {"point_group_within_0.1_Å": "2", "in_words": "One S lies between the sites, with 2 O at 2.07 Å. The host's other largest moves are O by 0.32 Å, O by 0.32 Å, O by 0.32 Å and O by 0.31 Å.", "nearest_atoms_Å": ["S 0.00 0.00 0.00", "O -0.09 -1.98 0.61", "O -0.10 1.97 -0.61", "O 0.76 -1.48 -2.55", "O 0.76 1.49 2.55"]}, "Bader_charges_and_volumes_in_r²SCAN": "S -0.20 e and 21.4 Å³", "elastic_dipole_eV": {"r²SCAN": [4.7, 4.4, 8.0, -1.8, 0.0, 0.0], "HSE06": [3.8, 3.5, 5.1, -0.3, 0.0, 0.0], "PBEsol": [4.1, 3.1, 8.3, -2.8, 0.0, 0.0]}, "relaxation_volume_Å3": {"r²SCAN": 20.6, "HSE06": 17.1, "PBEsol": 19.3}}, "hop": {"largest_moves_between_its_ends": "S by (0.0, 1.8, -0.3) Å", "barrier_eV": {"r²SCAN": 1.03, "HSE06": 1.19, "PBEsol": 0.87}, "migration_dipole_eV": {"r²SCAN": [-2.9, -3.3, 3.5, -1.8, 0.0, 0.0], "HSE06": [-3.6, -3.9, 0.8, -0.3, 0.0, 0.0], "PBEsol": [-1.7, -2.7, 4.5, -2.8, 0.0, 0.0]}, "migration_volume_Å3": {"r²SCAN": -8.1, "HSE06": -12.5, "PBEsol": -4.8}, "slopes_of_the_barrier": {"meV_per_%_of_biaxial_strain": {"(0 0 1)": {"r²SCAN": 78, "HSE06": 79, "PBEsol": 65}}, "meV_per_%_of_strain_under_uniaxial_stress": {"[1 0 0]": {"r²SCAN": 24, "HSE06": 28, "PBEsol": 15}, "[1 1 0], [0 1 0]": {"r²SCAN": 28, "HSE06": 30, "PBEsol": 25}}}, "classical_rates_with_an_assumed_prefactor_of_1e13_per_s": {"at_400_°C": {"log10_of_hops_per_s": {"r²SCAN": 5.3, "HSE06": 4.1, "PBEsol": 6.5}, "factor_at_1_GPa_of_pressure": {"r²SCAN": 2.4, "HSE06": 3.9, "PBEsol": 1.7}, "range_of_the_methods_in_decades": 2.3}}}, "agreement_of_the_methods": "Each of the defect's volumes and slopes has 3 methods. Of the 6 that aren't close to zero, they agree on every sign, and their range is a median 18% of the largest size.", "series_in_r²SCAN": {"hydrostatic_pressure": {"volume_change_%": [-1.5, 0.0, 1.5], "pressure_GPa": [0.62, 0.0, -0.58], "lowest_form": {"change_in_formation_energy_meV": [108, 0, -106], "mean_distance_from_S_to_its_1_nearest_O_Å": [1.654, 1.656, 1.658]}, "saddle": {"change_in_formation_energy_meV": [80, 0, -74], "mean_distance_from_S_to_its_2_nearest_O_Å": [2.064, 2.068, 2.071]}, "barrier_eV": [1.001, 1.028, 1.061]}, "biaxial_strain_on_(0 0 1)": {"strain_%": [-2.0, -1.0, 0.0, 1.0, 2.0], "stress_GPa": [-1.6, -0.77, 0.0, 0.72, 1.4], "volume_change_per_unit_strain": 1.54, "lowest_form": {"change_in_formation_energy_meV": [262, 132, 0, -132, -262], "mean_distance_from_S_to_its_1_nearest_O_Å": [1.649, 1.653, 1.656, 1.659, 1.661]}, "saddle": {"change_in_formation_energy_meV": [113, 55, 0, -53, -106], "mean_distance_from_S_to_its_2_nearest_O_Å": [2.054, 2.061, 2.068, 2.073, 2.078]}, "barrier_eV": [0.879, 0.951, 1.028, 1.107, 1.184]}, "uniaxial_stress_along_[1 0 0]_unless_another_is_named": {"strain_%": [-1.0, 0.0, 1.0], "stress_GPa": [-0.51, 0.0, 0.51], "volume_change_per_unit_strain": 0.52, "lowest_form": {"direction": ["[0 1 0]", null, "[1 1 0]"], "change_in_formation_energy_meV": [25, 0, -78], "mean_distance_from_S_to_its_1_nearest_O_Å": [1.655, 1.656, 1.655]}, "saddle": {"direction": ["[1 1 0]", null, "[1 0 0]"], "change_in_formation_energy_meV": [19, 0, -20], "mean_distance_from_S_to_its_2_nearest_O_Å": [2.063, 2.068, 2.065]}, "barrier_eV": [1.023, 1.028, 1.087]}}, "run_times": ["r²SCAN relaxation and search for lower states of the perfect supercell, in the DFT code (126 atoms): 163 s on 8 vCPUs (AMD EPYC).", "r²SCAN relaxation and search for lower states, in the DFT code (127 atoms): 228 s on 8 vCPUs (AMD EPYC 9755).", "r²SCAN relaxations and searches for lower states under strain of the perfect supercell, in the DFT code, 5 runs (126 atoms): 282 to 510 s each on 8 vCPUs (AMD EPYC).", "r²SCAN relaxations and searches for lower states under strain, in the DFT code (127 atoms): 1,579 s on 8 vCPUs (AMD EPYC 9755).", "r²SCAN saddle search and search for lower states, in the DFT code (127 atoms): 999 s on 8 vCPUs (AMD EPYC 9755).", "r²SCAN saddle searches and searches for lower states under strain, in the DFT code (127 atoms): 1,216 s on 8 vCPUs (AMD EPYC 9755).", "HSE06 relaxation and search for lower states of the perfect supercell, in the DFT code (126 atoms): 28 s on one H200.", "HSE06 relaxation and search for lower states, in the DFT code (127 atoms): 29 s on one H100.", "HSE06 saddle search and search for lower states, in the DFT code (127 atoms): 39 s on one H100.", "PBEsol relaxation and search for lower states of the perfect supercell, in the DFT code (126 atoms): 83 s on 8 vCPUs (AMD EPYC).", "PBEsol relaxation and search for lower states, in the DFT code (127 atoms): 111 s on 8 vCPUs (AMD EPYC 9755).", "PBEsol saddle search and search for lower states, in the DFT code (127 atoms): 135 s on 8 vCPUs (AMD EPYC 9755)."]}